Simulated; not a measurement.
{"formula": "MgRh2O4", "space_group": "Fd-3m", "property": "Raman spectrum", "method": {"name": "harmonic modes at Γ, from force constants, Born charges and Raman tensors by perturbation theory in r²SCAN, with Placzek's formula for a powder's areas at 532 nm and 300 K, off resonance", "program": "The DFT code, with our own scripts for the modes, their symmetries and their areas", "known_error": "In our tests on 40 insulators, half of 110 measured Raman lines were met within 1.4%, and nine in ten within 7%; the line of largest area was the one that is measured strongest in 8 of 10 crystals (whose spectra we took from memory), and no efficiency was set against a measured one."}, "notes": ["Strongest means of largest area. Widths aren't calculated, and a narrow line may stand taller.", "Only a few kinds of bond are examined in naming a mode's motion, so it may also stretch others.", "The remaining notes are on the crystal's structure and ground state.", "In our tests on compounds of Rh, Ir, Pd, Pt or Au with oxygen or a halogen, the gap in r²SCAN was typically 30 to 50% narrower than HSE06's, which may itself be too wide."], "caution": "Some of these results are doubtful; see the notes after them.", "values": {"lines_allowed_by_symmetry": 5, "strongest_line_cm-1": 473, "strongest_line_percent_of_area": 45, "strongest_line_efficiency_1e-9_per_cm_per_sr": 650, "total_efficiency_1e-9_per_cm_per_sr": 1500, "lines": [{"frequency_cm-1": 289, "symmetry": "T2g", "area_percent_of_strongest": 16, "kinetic_energy_and_motion": "Mg 80%, O 20%"}, {"frequency_cm-1": 473, "symmetry": "Eg", "area_percent_of_strongest": 100, "kinetic_energy_and_motion": "O 100%; stretches Rh–O"}, {"frequency_cm-1": 522, "symmetry": "T2g", "area_percent_of_strongest": 56, "kinetic_energy_and_motion": "O 91%; stretches Rh–O"}, {"frequency_cm-1": 562, "symmetry": "T2g", "area_percent_of_strongest": 29, "kinetic_energy_and_motion": "O 89%; stretches Mg–O and Rh–O"}, {"frequency_cm-1": 622, "symmetry": "A1g", "area_percent_of_strongest": 23, "kinetic_energy_and_motion": "O 100%"}], "optical_modes_by_where_symmetry_allows_them": {"Raman": "A1g + Eg + 3T2g", "infrared": "4T1u", "neither Raman nor infrared": "2A2u + 2Eu + T1g + 2T2u"}, "mean_electronic_permittivity": 6.06}, "structure": {"origin_choice": 2, "cell": {"a": 8.548}, "sites": [["Mg", "8a", 0.125, 0.125, 0.125], ["Rh", "16d", 0.5, 0.5, 0.5], ["O", "32e", 0.26, 0.26, 0.26]], "relaxed_in": "r²SCAN", "starting_structure": "a measured one from the Crystallography Open Database"}, "ground_state": {"method": "r²SCAN", "program": "dft", "energy_above_hull_meV_per_atom": 0, "magnetic_order": "none"}, "notes_on_the_results": {"notes": ["With a least direct gap of only 1.59 eV in r²SCAN, the Raman strengths are rough, and in our test a gap of 1.2 eV gave ZnO the wrong strongest line. They grow fast as a gap narrows, so any error in the gap shows in them, and a laser of 2.33 eV that is near the real gap, or above it, gives other strengths, by resonance.", "A separate calculation of its harmonic spectrum, by frozen waves, found no imaginary mode at its own wavevectors.", "The remaining notes are on the crystal's structure and ground state.", "Learned potentials relaxed some other structures of this formula and put them higher, and DFT didn't calculate them, so one may still be lower."]}, "run_times": {"this_property": ["r²SCAN DFPT Γ-point phonons, permittivity and Born charges with their ground state (14 atoms, 5×5×5 k-mesh, further k-points of its own for the field's response): 90 s on 4 vCPUs (Intel Xeon 6975P-C).", "r²SCAN DFPT Raman tensors and χ⁽²⁾ with their ground state (14 atoms, 4×4×4 k-mesh, 5×5×5 k-mesh for the density and further k-points of its own for the field's response): 48 s on 16 vCPUs (AMD EPYC).", "Together these used 19 vCPU-minutes."]}}